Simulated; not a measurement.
{"formula": "HfTi12Sn3", "space_group": "Pmmm", "property": "magnetic ground state among collinear orders", "method": {"name": "r²SCAN", "program": "dft", "known_error": "On metals with no moment on V to Ni or in an f shell in our tests, it told rightly whether a magnet has a net moment or is an antiferromagnet in 4 of 7, gave moments to 7 of 18 that have no magnetic order, and made weak magnets' moments several times too large. Its competing phases and elements may have used any of our builds. Put on one zero, their energies agreed within 0.13 meV per atom in nine of ten, but about one magnetic run in fifty ended in another state."}, "notes": ["The moments are spins alone, and a site's is that within a sphere whose radius is about 0.4 of its atom's shortest bond.", "A label such as Ti1 counts that element's sites, in the structure's order.", "The values with spin–orbit coupling rest on a further run, with no atom moved and the spins started along c. All the others leave it out.", "r²SCAN can give a metal moments that are too large, or that the real one lacks, and can choose the wrong order."], "caution": "Some of these results are doubtful; see the notes after them.", "structure": {"cell": {"a": 5.258, "b": 5.297, "c": 10.517}, "sites": [["Hf", "1a", 0, 0, 0], ["Ti", "2k", 0.249, 0.5, 0], ["Ti", "2l", 0.2528, 0.5, 0.5], ["Ti", "2s", 0.5, 0, 0.1313], ["Ti", "2s", 0.5, 0, 0.3788], ["Ti", "4u", 0, 0.252, 0.2473], ["Sn", "1c", 0, 0, 0.5], ["Sn", "2t", 0.5, 0.5, 0.2524]], "relaxed_in": "r²SCAN", "starting_structure": "a calculated one from the Alexandria database"}, "values": {"magnetic_order": "antiferromagnetic", "kind_of_order_is_decided_in_this_method": false, "net_moment_μB_per_formula_unit": 0.0, "site_moments_μB": {"Ti1": [0.63, -0.63], "Ti2": [0.8, -0.8], "Ti3": [0.6, -0.6], "Ti4": [0.21, -0.21], "Ti5": [0.54, -0.54]}, "with_spin_orbit": {"sizes_of_spin_moments_μB": {"Ti": {"from": 0.21, "to": 0.8}}}, "without_it_on_the_same_k_points": {"sizes_of_spin_moments_μB": {"Ti": {"from": 0.21, "to": 0.8}}}, "list_of_orders": [{"order": "spins opposed in all of the Ti2–Ti2 pairs at 2.60 Å and half of the Ti1–Ti5 pairs at 3.19 Å (0.6 μB on only 5/6 of the Ti)", "energy_meV_per_magnetic_atom": -0.3}, {"order": "spins opposed in none of the Ti4–Ti4 pairs at 2.52 Å, none of the Ti2–Ti2 pairs at 2.60 Å, all of the Ti3–Ti4 pairs at 2.64 Å, none of the Ti1–Ti5 pairs at 3.19 Å and none of the Ti4–Ti5 pairs at 3.26 Å", "energy_meV_per_magnetic_atom": 0}, {"order": "spins opposed in none of the Ti4–Ti4 pairs at 2.52 Å, none of the Ti2–Ti2 pairs at 2.60 Å, half of the Ti3–Ti4 pairs at 2.64 Å, none of the Ti1–Ti5 pairs at 3.19 Å and none of the Ti4–Ti5 pairs at 3.26 Å", "energy_meV_per_magnetic_atom": 0.9}, {"order": "spins opposed in all of the Ti4–Ti4 pairs at 2.52 Å, none of the Ti3–Ti4 pairs at 2.64 Å, none of the Ti1–Ti5 pairs at 3.19 Å and none of the Ti4–Ti5 pairs at 3.26 Å (0.3 to 0.8 μB on only 5/6 of the Ti)", "energy_meV_per_magnetic_atom": 1.5}]}, "ground_state": {"method": "r²SCAN", "program": "dft", "energy_above_hull_meV_per_atom": 49}, "notes_on_the_results": {"notes": ["By their coarse meshes of k-points, the list's energies can be several meV off.", "The magnetic order is undecided, since the lowest states are too close to rank with confidence. One of them has a net moment of 7.6 μB per formula unit, and the values are for another. Spins are parallel out to 2.60 Å, and opposed in all of the Ti1–Ti1 pairs at 2.62 Å and in none of the Ti5–Ti5 pairs at 2.63 Å. That leaves out the Ti atoms with smaller moments.", "This is the lowest state found from 56 collinear starts. The list's distances and energies, per magnetic atom, are from rougher runs with fewer k-points, on the structure relaxed from parallel spins. The order that ends lowest has none of Ti4–Ti4 at 2.52 Å, all of Ti2–Ti2 at 2.60 Å, none of Ti3–Ti4 at 2.64 Å, half of Ti1–Ti5 at 3.19 Å and half of Ti4–Ti5 at 3.26 Å opposed. With the two compared states relaxed and with the full k-points, this state lies 4.6 meV per magnetic atom below the state that parallel spins led to. Some spins of a parallel start turned over by themselves, so there is no relaxed parallel state to compare with. One of the rougher runs did end with its spins parallel, at +1.0 on the list's scale. The list leaves out further states, from +1.0 up. The atoms that count as magnetic here are 5/6 of the Ti.", "In its magnetic order, a distortion shifts atoms by up to 0.02 Å, which is averaged out in the structure that is given."]}}